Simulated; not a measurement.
{"formula": "RbNa2TlBr6", "space_group": "R3", "property": "band gap", "method": {"name": "HSE06, without phonons or spin–orbit coupling, but for the values that name the coupling", "program": "dft", "known_error": "In our tests on ten halides of Tl or Pb, HSE06 without spin–orbit coupling missed the measured gap by 0.3 eV on average, either way."}, "notes": ["The change that spin–orbit coupling makes to the gap is from HSE06 made self-consistent with it.", "Coordinates of k are in the reciprocal axes of the conventional cell."], "structure": {"cell": {"a": 7.443, "c": 20.362}, "sites": [["Rb", "3a", 0, 0, 0], ["Na", "3a", 0, 0, 0.1986], ["Na", "3a", 0, 0, 0.7188], ["Tl", "3a", 0, 0, 0.529], ["Br", "9b", 0.0205, 0.3509, 0.1219], ["Br", "9b", 0.0907, 0.7437, 0.2823]], "relaxed_in": "r²SCAN+rVV10", "starting_structure": "a calculated one from the Alexandria database"}, "values": {"band_gap_eV": 2.68, "gap_type": "indirect, but nearly direct", "valence_top_at": "zone-boundary point k = (0, 0.5, 1)", "conduction_bottom_at": "Γ", "least_direct_gap_eV": 2.7, "least_direct_gap_at": "Γ", "band_gap_with_spin_orbit_eV": 2.53, "gap_type_with_spin_orbit": "indirect", "least_direct_gap_with_spin_orbit_eV": 2.56}, "ground_state": {"method": "r²SCAN+rVV10", "program": "dft", "energy_above_hull_meV_per_atom": 46, "band_gap_eV": 2.0, "band_gap_with_spin_orbit_eV": 1.89, "magnetic_order": "none"}, "run_times": {"this_property": ["HSE06 single point with band energies, 2 runs (10 atoms): 18 s (16 k-points, bands at 1 k-point) and 35 s (3×3×3 k-mesh, bands at 3 k-points) on 16 vCPUs (Intel Xeon).", "HSE06+SOC single point with band energies (10 atoms, 16 k-points, bands at 1 k-point): 83 s on 16 vCPUs (Intel Xeon).", "Together these used 36 vCPU-minutes."]}}